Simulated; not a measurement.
{"formula": "LiBr", "space_group": "P6_3mc", "property": "effective masses", "method": {"name": "r²SCAN without spin–orbit coupling or phonons, as the bare bands' conductivity masses, averaged over each edge's carriers at 300 K", "program": "The DFT code and BoltzTraP2 26.3.1", "known_error": "In our tests against HSE06 with spin–orbit coupling, r²SCAN's mean masses were 8% off for the electrons of 12 semiconductors and 13% off for the holes of nine, which were mostly too light."}, "notes": ["A carrier's mass is the harmonic mean over directions.", "The distance to the next band is the least at one k-point, among the states within 0.1 eV of the edge.", "The remaining notes are on the crystal's structure and ground state.", "The gap of a halide in r²SCAN is typically 25 to 35% too narrow, by our tests."], "structure": {"cell": {"a": 4.157, "c": 6.688}, "sites": [["Li", "2b", "1/3", "2/3", 0], ["Br", "2b", "1/3", "2/3", 0.3794]], "relaxed_in": "r²SCAN", "starting_structure": "a calculated one from the Materials Cloud three-dimensional crystals database, as copied in the data set Massive Atomic Diversity"}, "values": {"electron_mass_mₑ": 0.42, "electron_density_of_states_mass_mₑ": 0.42, "effective_density_of_conduction_states_at_300_K_per_cm3": 6.7e+18, "conduction_bottom_at": "Γ", "distance_to_the_next_conduction_band_eV": 1.9, "hole_mass_mₑ": 2.1, "hole_masses_by_direction_mₑ": {"in the ab plane": 3.5, "along c": 1.1}, "hole_density_of_states_mass_mₑ": 2.6, "effective_density_of_valence_states_at_300_K_per_cm3": 1.1e+20, "valence_top_at": "Γ", "distance_to_the_next_valence_band_eV": 0.0}, "ground_state": {"method": "r²SCAN", "program": "dft", "energy_above_hull_meV_per_atom": 0, "magnetic_order": "none"}, "run_times": {"this_property": ["r²SCAN single point with band energies, 5 runs (4 atoms, 144 k-points): from 6 s (bands at 56 k-points) to 12 s (bands at 320 k-points) on 4 vCPUs (AMD EPYC), summing to 47 s.", "BoltzTraP2, band interpolation and Boltzmann transport (4 atoms, 6 bands, 234 irreducible k-points): 8 s on 4 vCPUs (Intel Xeon).", "Together these used 3.7 vCPU-minutes."]}}